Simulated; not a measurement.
{"title": "Diffusion of Ga through NbC, by C vacancies", "series": ["Ga in conducting carbides, on a non-metal's site", "Guests in NbC, on the C site"], "method": "Plane-wave PAW DFT in our DFT code, in a neutral periodic cell of the ideal crystal, of fixed size, at 0 K, with no zero-point energy or spin–orbit coupling. The learned potential PET-OMat-S 1.0 proposed starting structures, and gives none of the values. r²SCAN relaxed them with quicker settings: a 2×2×2 k-mesh, a smearing of 0.2 eV, coarser grids, larger cores for a host's late metals, and plane waves that fade out around 390 eV. r²SCAN's energies are single points at those structures, on a 5×5×5 mesh (interpolated from a coarser one) with that cutoff at 390 eV and a search for lower electronic and magnetic states, and are extrapolated from a smearing of 0.1 eV to none. PBEsol, RPBE and optB86b-vdW gave single points on the coarse mesh, with spin only where r²SCAN has moments and with those structures stretched to each one's own lattice, and take r²SCAN's correction for the mesh.", "search": "The potential found 8 forms and tried 51 paths between them. r²SCAN then made 10 relaxations, screened the saddles that could matter by single points, and made 4 climbing-image elastic bands, from bent starts. No saddle's vibrations were calculated. The search allows one vacancy, within 5.8 Å of the guest, and at most one host atom on a wrong site, so it leaves out clusters of vacancies. This is diffusion through the perfect lattice, while in a real film grain boundaries are often much faster.", "definitions": "The migration barrier is the highest saddle of the lowest path found on which the guest can travel without end, over the defect's lowest form. The pair has to travel as a whole, so the vacancy must also get round the guest, or leave it and come back. A binding energy is positive where the two attract. The activation energies are the highest saddle over the lone guest on its site, with and without the cost of making the vacancy, and hold at low temperature while few guests are paired. But where a vacancy costs less than the binding energy, most guests on these sites are paired in equilibrium, so the one with equilibrium vacancies counts from the pair, and equals the migration barrier. Clusters aren't allowed for. A guest that prefers another sort of site has to pay that difference too. A removed host atom goes to a reservoir at either of two limits. Each is where the host meets that pure element (body-centred cubic Nb; diamond) or, if that comes first, where the other element's vacancies cost nothing. Each method has its own limits, which are named as in r²SCAN. These are outer bounds, which ignore antisites, the host's other compounds and any that the guest would form. A relaxation volume is by how much the defect would swell a free crystal, and directions are on the conventional cell's three axes.", "known_errors": "Against measurements, the main method's activation energies with equilibrium vacancies, taken at a pure element's chemical potential or midway between the two and not at these records' narrower limits, were 51% off on average (2.25 eV, and at worst 101% too high, for Mo in MoSi₂) for 10 cases in TiC, ZrC, NbC, NiAl, MoSi₂, TiSi₂, CoSi₂ and TiN, and 9 were too high. That misses our mark for the values. The other functionals erred alike. The cell's size and the search's limits explain a part. The rest, which wasn't tested, is probably that real samples are off stoichiometry, and diffuse by clusters of defects or along boundaries. So diffusion in a real film may be many decades faster. The barrier wasn't checked apart from the other terms. In tests, a final mesh 1.6 times as dense moved 9 barriers by 0.01 eV on average (0.4% of their size, and 0.03 eV at most), and 21 vacancies' formation energies by 0.03 eV on average (1.4% of their size, and 0.13 eV at most). Cells of twice the size moved 14 barriers by 0.09 eV on average (3.0% of their size, and 0.39 eV at most), and 12 vacancies' formation energies by 0.07 eV on average (2.3% of their size, and 0.29 eV at most). VASP in our DFT code's place moved 7 barriers by 0.01 eV on average (0.3% of their size, and 0.02 eV at most), and 4 vacancies' formation energies by 0.01 eV on average (0.3% of their size, and 0.02 eV at most). The search can miss a lower path or form. Of 53 routes that a test searched again, twice as hard and with other potentials, 4 ended with a saddle or a resting form over 0.1 eV lower, and 2 with one that much higher, by up to 23% of the barrier. Binding energies are less sure in proportion. The denser mesh moved 7 of them by 0.03 eV on average (9% of their size, and 0.06 eV at most), and the larger cells moved 10 by 0.04 eV (10%, and 0.14 eV at most).", "host": {"name": "NbC", "structure": "rock salt", "space_group": "Fm-3m (225)", "r²SCAN lattice constants, Å": [4.482, 4.482, 4.482], "r²SCAN bulk modulus, GPa": 311, "supercell": "128 sites, at least 12.68 Å from their images", "formation energy, eV per atom": {"r²SCAN": -0.69, "PBEsol": -0.63, "RPBE": -0.61, "optB86b-vdW": -0.65}, "r²SCAN mean Bader charges, e": {"Nb": 1.85, "C": -1.85}}, "values": {"migration barrier, eV": {"r²SCAN": 2.69, "PBEsol": 2.82, "RPBE": 2.59, "optB86b-vdW": 2.83}, "binding energy of the lowest pair, eV": {"r²SCAN": -0.03, "PBEsol": -0.02, "RPBE": -0.02, "optB86b-vdW": -0.02}, "activation energy at a fixed concentration of vacancies, eV": {"r²SCAN": 2.72, "PBEsol": 2.84, "RPBE": 2.6, "optB86b-vdW": 2.86}, "r²SCAN binding energy of a pair 5.49 Å apart, eV": -0.03, "the path's highest hop that moves the guest": {"in which": "the guest moves 3.04 Å", "its top over the lowest pair, eV": {"r²SCAN": 2.69, "PBEsol": 2.82, "RPBE": 2.59, "optB86b-vdW": 2.83}}, "directions": "That barrier is for travel in all three dimensions."}, "rates": {"about": "Each is log₁₀ of a rate in s⁻¹, as ν exp(−E/kT) with that functional's energy. ν is 4.3 THz, the frequency in a sine-shaped well of the limiting hop's r²SCAN height, length and mass. That leaves out the entropy and the number of equivalent hops, which can add two or more decades, and an error of 0.1 eV is 0.75 decades at 400 °C.", "one pair's passages over the highest saddle": {"100 °C": {"r²SCAN": -23.7, "PBEsol": -25.5, "RPBE": -22.3, "optB86b-vdW": -25.6}, "400 °C": {"r²SCAN": -7.5, "PBEsol": -8.5, "RPBE": -6.7, "optB86b-vdW": -8.6}, "800 °C": {"r²SCAN": 0.0, "PBEsol": -0.6, "RPBE": 0.5, "optB86b-vdW": -0.7}}}, "the lowest form, in r²SCAN": {"form": "The guest is on a site of C, 0.01 Å from its centre. Empty site: C (5.5 Å from the guest).", "guest's nearest atoms' distances, Å": {"Nb": [2.44, 2.44, 2.44, 2.44, 2.44, 2.45]}, "guest's Bader charge, e": -0.79, "guest's Bader volume, Å³": 15.0, "guest's moment, μB": 0.0, "relaxation volume, Å³": 11.0, "atoms around the guest (x y z from it, Å)": "Nb 0.00 -2.44 0.00; Nb -2.44 0.01 0.00; Nb 0.02 0.02 -2.44; Nb 2.44 0.00 0.00; Nb 0.04 0.04 2.44; Nb 0.00 2.45 0.00; C 0.00 -2.24 2.24; C -2.24 -2.24 0.00; C -2.24 0.00 2.24; C 0.00 -2.25 -2.25; C -2.25 0.00 -2.25; C 2.25 2.25 0.00; C 2.26 -2.25 0.00; C -2.25 2.26 0.00; C 2.26 0.00 -2.25; C 0.00 2.26 -2.25; C 2.25 0.02 2.25; C 0.02 2.26 2.25"}, "the highest saddle, in r²SCAN": {"on a hop in which": "the guest moves 3.04 Å", "guest's nearest atoms' distances, Å": {"C": [2.11, 2.11], "Nb": [2.28, 2.28, 2.46, 2.48]}, "guest's Bader charge, e": -0.16, "guest's Bader volume, Å³": 15.1, "guest's moment, μB": 0.0, "relaxation volume, Å³": 16.1, "atoms around the guest (x y z from it, Å)": "C -1.42 -1.09 1.12; C -1.42 1.12 -1.09; Nb 0.93 -1.46 1.48; Nb 0.93 1.48 -1.46; Nb -1.71 -1.25 -1.25; Nb -1.71 1.26 1.26; C 3.01 -1.13 1.15; C 3.01 1.15 -1.13; Nb 3.06 -1.09 -1.09; Nb 3.05 1.12 1.12"}, "path": {"about": "Energies here are r²SCAN's with the quicker settings, over form A, which is the lowest with the final ones. These hops can be repeated without end, and each round advances the guest by 1.58 Å along [1 0 -1] on average.", "forms": {"A": {"energy, eV": 0.0, "form": "The guest is on a site of C, 0.01 Å from its centre. Empty site: C (5.5 Å from the guest)."}, "B": {"energy, eV": 0.14, "form": "The guest is on a site of C, 0.07 Å from its centre. Empty site: C (3.1 Å from the guest)."}, "C": {"energy, eV": 2.27, "form": "The guest is on a site of C, 0.04 Å from its centre. Empty or shared sites: C (3.1 Å from the guest), C (3.1 Å from the guest). An atom of C lies off the sites, 1.92 Å from the guest."}}, "hops": [{"from": "B", "to": "C", "in which": "an atom of C moves 1.88 Å", "top, eV": 2.49}, {"from": "C", "to": "B", "in which": "an atom of C moves 1.88 Å", "top, eV": 2.49}, {"from": "B", "to": "B", "in which": "the guest moves 3.04 Å", "top, eV": 2.62}]}, "notes_on_the_results": {"doubts": ["In PBEsol and RPBE, unlike r²SCAN, this ideal crystal would gain by forming vacancies or its elements at any chemical potentials, so they have no values at the limits. In PBEsol that may come only from a slight distortion of the perfect supercell."]}, "run_times": ["r²SCAN relaxation of the perfect supercell, in our DFT code (128 atoms): 99 s on 16 vCPUs (AMD EPYC).", "r²SCAN single points at the full cutoff, on the fine mesh with a search for lower electronic states, and on the coarse mesh, in our DFT code, 2 runs (127 to 128 atoms): 658 to 703 s each on 16 vCPUs (AMD EPYC).", "single points in PBEsol, RPBE, optB86b-vdW, in our DFT code, 2 runs (127 to 128 atoms): 95 to 96 s each on 8 vCPUs (AMD EPYC).", "relaxations of a reference crystal or molecule in each functional, in our DFT code, 8 runs (1 to 8 atoms): 4 to 217 s each on 8 vCPUs (AMD EPYC, Intel Xeon).", "a search for forms and paths with the learned potential PET-OMat-S 1.0, which only proposes structures (127 atoms): 525 s on 8 vCPUs (Intel Xeon).", "a stretch of the search for the lowest path, which is many r²SCAN relaxations and elastic bands, in our DFT code (127 atoms): 111 s on one H100.", "r²SCAN single points at the full cutoff, on the fine mesh with a search for lower electronic states, and on the coarse mesh, in our DFT code, 4 runs (127 to 128 atoms): 29 to 41 s each on one H100.", "single points in PBEsol, RPBE, optB86b-vdW, in our DFT code, 2 runs (127 to 128 atoms): 12 to 18 s each on one H100.", "a search for single sites' forms with the learned potential PET-OMat-S 1.0, which only proposes structures, 2 runs (127 to 128 atoms): 147 to 370 s each on 4 vCPUs (AMD EPYC).", "r²SCAN relaxations of one site, in our DFT code, 2 runs (127 to 128 atoms): 92 to 141 s each on 8 vCPUs (AMD EPYC, AMD EPYC 9755)."]}